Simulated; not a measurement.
{"material": "amorphous Sn₄₃In₃₃Ga₂₄ oxide", "nominal_atomic_percent": {"Ga": 8.84, "In": 12.15, "O": 63.17, "Sn": 15.84}, "how_its_cells_were_made": "The learned potential PET-MAD-S 1.6 cooled 6 melts of about 101 atoms (starting temperature 3400 to 4000 K) at 75 to 88 K/ps, with its pressure corrected to DFT's, to 45% of their starting temperature, and then to 300 K in a few ps. VASP, in r²SCAN+rVV10 without spin, then relaxed each glass's atoms and volume at 0 K. Springs kept the hot anions from pairing. So fast a quench leaves more disorder than a real glass has, and the composition may really crystallise or unmix.", "cells": 6, "density": {"method": "The volume that VASP's r²SCAN+rVV10 gave after the learned potential's quench.", "known_error": "It was 4% from the measured density (root mean square) in 45 oxide glasses and dense films.", "g_per_cm3": 6.44}, "thermal_conductivity": {"method": "Calculated by the harmonic theory of Allen and Feldman, in r²SCAN+rVV10 without spin, by our plane-wave PAW DFT code. That relaxed each cell's atoms again at its volume, to 0.003 eV/Å, and found its force constants by perturbation theory, at 500 eV and Γ. They were interpolated to 4×4×4 wavevectors, with the long-ranged forces of the Born charges. A mode's diffusivity sums its couplings to the others by the heat flux, and we gave that sum's delta function a Gaussian's standard deviation of 1 to 1.1 meV, which is four spacings of the lower half of the modes. The modes have Bose–Einstein statistics, and the structure is frozen at every temperature. Anharmonicity, the long free paths of sound waves, any electrons' heat and a film's interfaces are left out.", "known_error": "It usually reads low, and it failed its check on films. For about 55 bulk oxide glasses at room temperature, it gave a median 0.8 of the measured value, and 0.65 to 1.1 for eight in ten. About a quarter of those were measured as diffusivities, which we multiplied by our own heat capacities. For 19 oxide and nitride films the median was 0.8 too, but that range was 0.5 to 1.6, and it predicted the changes between one laboratory's films no better than assuming none. In–Zn and In–Ga–Zn oxides read 0.45 to 0.75, and no oxide of Hf or Zr could be checked. Other temperatures are nearly unchecked, and the cold values can be much lower still, as Si₃N₄'s was at 100 K.", "numerical_tests": "In tests on three to fourteen oxide cells each, other k-points, a higher cutoff or HSE06 moved the value at 300 K by under 2%. Twice the atoms moved Al₂O₃'s by 2%, and SiO₂'s by −1 ± 8%. VASP's force constants, with our own sum, agreed within 3% in two cells.", "cautions": ["Some of these results are doubtful; see the notes after them."], "at_300_k_w_per_m_k": 0.82, "its_standard_error_over_the_cells": 0.01, "by_cell_at_300_k_w_per_m_k": {"1": 0.842, "2": 0.839, "3": 0.83, "4": 0.787, "5": 0.764, "6": 0.856}, "thermal_diffusivity_at_300_k_mm2_per_s": 0.328, "by_temperature_w_per_m_k": {"100 K": 0.444, "150 K": 0.593, "200 K": 0.697, "250 K": 0.769, "300 K": 0.82, "400 K": 0.882, "500 K": 0.916, "600 K": 0.937}, "notes_on_the_results": {"cautions": ["In cell 1, some interpolated modes away from Γ are imaginary, and are left out."]}}, "minimum_thermal_conductivity": {"method": "Cahill and Pohl's formula, for comparison, with the speeds of sound from Voigt's averages of VASP's r²SCAN+rVV10 elastic constants. For those a learned potential proposed how the ions follow a strain.", "known_error": "For about 75 oxides and nitrides, the value at 300 K was a median 1.0 times the measured one, and 0.7 to 1.6 for eight in ten. Such cells' Young's moduli average about a fifth under the measured ones, so the speeds are probably a tenth low.", "longitudinal_and_transverse_speeds_km_per_s": [5.27, 2.73], "at_300_k_w_per_m_k": 0.97, "at_high_temperature_w_per_m_k": 1.1}, "thermodynamics": {"method": "Our harmonic sums over the same r²SCAN+rVV10 modes of our DFT code, at constant volume.", "known_error": "They weren't checked against measurements. They leave out anharmonicity, expansion, the glass transition and the configurational entropy.", "heat_capacity_j_per_g_k": {"100 K": 0.165, "150 K": 0.245, "200 K": 0.307, "250 K": 0.354, "300 K": 0.388, "400 K": 0.431, "500 K": 0.456, "600 K": 0.47}, "vibrational_entropy_at_300_k_j_per_k_and_mole_of_atoms": 20.3, "zero_point_energy_mev_per_atom": 66.7}, "vibrations": {"method": "Our sums over the same harmonic r²SCAN+rVV10 modes and Allen–Feldman diffusivities of our DFT code, with the cells pooled. A participation ratio is 1 where all atoms share a mode's energy equally.", "known_error": "They weren't checked against measurements. In four cells of various glasses, VASP's wavenumbers agreed within about 5 cm⁻¹ (root mean square). So small a cell describes the lowest band poorly, and overstates a localised mode's participation ratio.", "columns": ["per cent of the modes", "their mean diffusivity in mm²/s", "per cent of the conductivity at 300 K", "their mean participation ratio at Γ", "per cent of the infrared intensity at Γ, by the Born charges of every cell"], "by_wavenumber_per_cm": {"0 to 50": [1.5, 1.0, 5.8, 0.14, 0.3], "50 to 100": [7.7, 0.504, 15.3, 0.26, 1.2], "100 to 150": [10.7, 0.432, 17.9, 0.31, 2.0], "150 to 200": [9.6, 0.394, 14.2, 0.38, 3.7], "200 to 250": [9.5, 0.326, 11.2, 0.39, 6.5], "250 to 300": [8.3, 0.253, 7.3, 0.38, 8.5], "300 to 350": [6.5, 0.219, 4.7, 0.34, 7.6], "350 to 400": [5.6, 0.228, 3.9, 0.27, 9.2], "400 to 450": [5.7, 0.227, 3.7, 0.26, 12.5], "450 to 500": [6.0, 0.261, 4.2, 0.26, 12.5], "500 to 550": [6.1, 0.26, 3.9, 0.27, 13.2], "550 to 600": [5.9, 0.23, 3.0, 0.25, 8.0], "600 to 650": [5.4, 0.223, 2.4, 0.23, 5.7], "650 to 700": [4.8, 0.186, 1.6, 0.18, 4.2], "700 to 750": [4.0, 0.121, 0.8, 0.13, 3.1], "750 to 800": [2.4, 0.059, 0.2, 0.06, 1.5], "800 to 850": [0.3, 0.015, 0.0, 0.02, 0.2], "850 to 900": [0.1, 0.012, 0.0, 0.02, 0.1]}}, "dielectric_response": {"method": "Perturbation theory in r²SCAN+rVV10 by our DFT code, on a shifted 2×2×2 mesh, with the ions' part from the harmonic modes at Γ. One soft mode can dominate that part in a cell, so these are medians over every cell.", "known_error": "These weren't themselves checked against measurements. In 356 oxide cells both constants were a median 2% above those of a method in VASP, whose static constant erred by about 25% against measured oxides. That one was 1.6 to 1.8 times too high for five of nine films with much La or Zr, and only 0.4 to 0.6 of the four highest measured constants, those of Nb₂O₅, SrTa₂O₆, LaLuO₃ and a bismuth borate.", "electronic_dielectric_constant": 4.24, "static_dielectric_constant": 15.5, "mean_born_charges_e": {"Ga": 3.09, "In": 3.35, "O": -2.09, "Sn": 4.04}}, "run_times": ["r²SCAN+rVV10 relaxation, perturbation theory with a field and Allen–Feldman sums in our DFT code, 6 runs (98 to 103 atoms): 629 to 1,124 s each on 16 vCPUs (AMD EPYC)."]}